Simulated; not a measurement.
{"formula": "BaCr2AsO10", "space_group": "P-1", "property": "effective masses", "method": {"name": "r²SCAN without spin–orbit coupling or phonons, as the bare bands' conductivity masses, averaged over each edge's carriers at 300 K", "program": "The DFT code and BoltzTraP2 26.3.1"}, "notes": ["A carrier's mass is the harmonic mean over directions.", "The distance to the next band is the least at one k-point, among the states within 0.1 eV of the edge.", "A density-of-states mass gives the effective density of states at 300 K, and can lie under the conductivity mass where a band isn't parabolic.", "Values are capped at 50 mₑ. A heavier mass is only rough, and the interpolation's noise can make it far too light.", "Coordinates of k are in the reciprocal axes of the conventional cell.", "The remaining notes are on the crystal's structure and ground state.", "In a chromate or an alkali metal's vanadate, the gap in r²SCAN can be too wide, as four were by 15 to 23% in our tests."], "caution": "Some of these results are doubtful; see the notes after them.", "structure": {"cell": {"a": 7.413, "b": 7.959, "c": 8.327, "alpha": 119.79, "beta": 92.47, "gamma": 100.44}, "sites": [["Ba", "2i", 0.2189, 0.3435, 0.2911], ["Cr", "2i", 0.0791, 0.7745, 0.201], ["Cr", "2i", 0.2935, 0.8912, 0.7466], ["As", "2i", 0.3542, 0.2841, 0.7235], ["O", "2i", 0.0406, 0.6964, 0.9822], ["O", "2i", 0.1306, 0.3055, 0.7285], ["O", "2i", 0.1437, 0.0134, 0.3202], ["O", "2i", 0.1429, 0.6898, 0.5958], ["O", "2i", 0.2323, 0.6784, 0.2433], ["O", "2i", 0.2004, 0.0184, 0.9248], ["O", "2i", 0.3638, 0.0451, 0.6463], ["O", "2i", 0.4582, 0.3947, 0.9644], ["O", "2i", 0.4479, 0.3875, 0.6111], ["O", "2i", 0.4725, 0.8372, 0.8031]], "relaxed_in": "r²SCAN", "starting_structure": "a calculated one from the Alexandria database"}, "values": {"electron_mass_mₑ": 14, "electron_masses_by_direction_mₑ": {"at 21° from [11−1]": 8.3, "at 19° from the normal to the ab plane": 14, "at 20° from [1−1−1]": 31}, "electron_density_of_states_mass_mₑ": 12, "effective_density_of_conduction_states_at_300_K_per_cm3": 1.1e+21, "conduction_bottom_at": "near k = (0.37, 0.18, 0)", "distance_to_the_next_conduction_band_eV": 0.01, "hole_mass_mₑ": 31, "hole_masses_by_direction_mₑ": {"at 15° from [011]": 17, "at 6° from [01−1]": 41, "at 6° from a": "over 50"}, "hole_density_of_states_mass_mₑ": 17, "effective_density_of_valence_states_at_300_K_per_cm3": 1.7e+21, "valence_top_at": "Γ", "distance_to_the_next_valence_band_eV": 0.08}, "ground_state": {"method": "r²SCAN", "program": "dft", "energy_above_hull_meV_per_atom": 57, "magnetic_order": "none"}, "notes_on_the_results": {"notes": ["Holes, whose edge lies at Γ: 17.0 mₑ at 15° from [011], 40.8 at 6° from [01−1] and 80 at 6° from a, with a harmonic mean of 31.2. Their density-of-states mass, with all bands and valleys, is 16.9 mₑ. At the edge's own wavevector, the next band lies 0.12 eV lower. Among the states within 0.1 eV of the edge, that vertical distance falls to about 0.08 eV.", "HSE06 puts the conduction bottom at zone-boundary point k = (0.5, 0, 0), so the electrons' masses may differ from these.", "The remaining notes are on the crystal's structure and ground state.", "The crystal's relaxation moved far from the starting structure."], "on_the_method": {"known_error": "We have no test on bands as narrow as its electrons' and holes', whose masses depend strongly on the functional, and whose real carriers often hop as small polarons."}}, "run_times": {"this_property": ["r²SCAN single point with band energies, 6 runs (28 atoms, 3×3×3 k-mesh): from 12 s (bands at 14 k-points) to 44 s (bands at 320 k-points) on 16 vCPUs, summing to 2.5 min.", "BoltzTraP2, band interpolation and Boltzmann transport (28 atoms, 14 bands, 312 irreducible k-points): 11 s on 4 vCPUs (AMD EPYC).", "Together these used 42 vCPU-minutes."]}}